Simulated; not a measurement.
{"formula": "InSb3S6", "space_group": "Cmc2_1", "property": "Mössbauer parameters", "of": {"nucleus": "121Sb"}, "method": {"name": "r²SCAN+rVV10", "program": "dft", "known_error": "In our tests its isomer shifts missed 16 measured ones by 0.5 mm/s on average, and its quadrupole couplings missed 83 measured ones of various elements, three of them Sb's, by 10% in the median."}, "notes": ["The parameters are for atoms at rest. Velocities are for the γ ray of 37.13 keV. The coupling is eQVzz, for the ground level's tabulated quadrupole moment Q of −543 mb (Stone, IAEA, INDC(NDS)-0833, 2021). A site's number counts its element's sites in the structure's order.", "The isomer shift is against InSb, from the density at the nucleus by a straight line that is fitted to the measured shifts of 16 sites. In our tests that line put InSb itself at +0.47 mm/s, and not at zero. How well it ranks similar crystals hasn't been tested.", "Spin–orbit coupling is left out, which can move the gradients at and beside In and Sb. In our tests it moved some heavy elements' by next to nothing, and Bi's in Bi₂Se₃ by over half.", "Where the asymmetry is near 1, the signs and Vzz's axis say little.", "The remaining notes are on the crystal's structure and ground state.", "The gap in r²SCAN+rVV10 is typically 20 to 30% too narrow, by our tests."], "values": {"sites": {"Sb1": {"isomer_shift_mm_per_s": -6.55, "quadrupole_coupling_mm_per_s": 5.87, "Vzz_1e21_V_per_m2": -13.4, "asymmetry": 0.24, "Vzz_axis": "at 59° to its shortest bond (to S)"}, "Sb2": {"isomer_shift_mm_per_s": -6.32, "quadrupole_coupling_mm_per_s": 7.8, "Vzz_1e21_V_per_m2": -17.8, "asymmetry": 0.86, "Vzz_axis": "at 50° to its shortest bond (to S)"}}, "mean_isomer_shift_mm_per_s": -6.4}, "structure": {"cell": {"a": 11.23, "b": 13.914, "c": 6.685}, "sites": [["In", "4a", 0, 0.2191, 0], ["Sb", "4a", 0, 0.3862, 0.4744], ["Sb", "8b", 0.1842, 0.1175, 0.3805], ["S", "4a", 0, 0.0547, 0.1574], ["S", "4a", 0, 0.2243, 0.6381], ["S", "8b", 0.1585, 0.4633, 0.6874], ["S", "8b", 0.1765, 0.2737, 0.1922]], "relaxed_in": "r²SCAN+rVV10", "starting_structure": "a calculated one from the Alexandria database"}, "ground_state": {"method": "r²SCAN+rVV10", "program": "dft", "energy_above_hull_meV_per_atom": 107, "magnetic_order": "none"}, "notes_on_the_results": {"notes": ["By Löwdin's projections, Sb1's valence shell holds 1.86 s and 2.31 p electrons, of which the p orbital along the axis of Vzz holds 0.87 electrons, and the two across it 0.72 each on average; Sb2's valence shell holds 1.86 s and 2.32 p electrons, of which the p orbital along the axis of Vzz holds 0.87 electrons, and the two across it 0.72 each on average. These counts move charge from anions to cations, so they compare only between sites with like neighbours, and to about 0.03 electron. In our tests an imbalance of under 0.2 electron followed the gradient poorly. In a few test crystals an s electron was worth about −19 mm/s of shift, and a p electron +1."]}, "run_times": {"this_property": ["r²SCAN+rVV10 single point with electric field gradients (20 atoms, 90 k-points): 19 s on 16 vCPUs (AMD EPYC).", "r²SCAN+rVV10 single point (20 atoms, 90 k-points): 24 s on 16 vCPUs (AMD EPYC).", "Together these used 11 vCPU-minutes."]}}